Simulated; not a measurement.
{"material": "amorphous SiO₂/largely crystalline HfO₂ with an oxide layer of 50% Mg and 50% W, at 3.6×10¹⁴ cations/cm²", "family": "thinner and thicker dipole layers between amorphous silica and largely crystalline hafnia", "design": {"dopant": "Mg", "codopant": "W", "share": 50, "cations": 4}, "added_cations_1e14_per_cm2": {"Mg": 1.81, "W": 1.81}, "method": "Learned potentials made this structure. NEP89 quenched the two films, and PET-MAD relaxed them, and then, with every mass set to 25 u, melted the middle of the stack at 5000 K, held it at 3200 K for 4.5 ps, cooled it to 1400 K in 9 ps and then to 100 K, and relaxed it. r²SCAN at 500 eV (PAW, Γ point, dipole correction) then relaxed it for up to 12 steps, towards 0.12 eV/Å. Atoms tagged 0 stayed where the potentials put them, and those tagged 2 moved as one body. The undoped stacks' and crystalline oxides' values were calculated beforehand in the DFT code, with the same PAW files. A threshold shift is the vacuum step of a blank, which is the same stack with a layer of HfO₂, less this stack's. The blank's layer has as many cations as this one. What HSE06 adds to the blank is taken from a blank with eight. No cell was tested for whether bonds still join the silica to the hafnia.", "check_against_measurements": "At this dose the method failed its check. With La, Al and Y, mean shifts from the blank were 0.165 V off, where predicting no shift gives 0.166, though the three came out in the measured order. From the stack with no layer, which wasn't the check's zero, they were 0.05 V off. The measured values were interpolated or scaled from other doses, and the other elements and quantities are unchecked at this one. Measured with Mg alone, in other stacks: −0.2 V (Ritzenthaler et al., ICICDT 2015) and −0.5 V (Sato et al., VLSI Symposium 2008), both at unknown doses. No measured shift was compared for W.", "limits": "There is no silicon channel, gate metal or fixed charge, and the layer was put at the interface by hand. The potentials have no explicit long-range electrostatics. PET-MAD's energies favour large dipoles more than r²SCAN's do, so it probably exaggerates differences between layers. The slab's free faces can set its gap. The melt's height is fixed by an assumed volume for each oxide, which the added thickness mostly repeats.", "note": "This is one small glass. Its step scatters from glass to glass by 0.6 to 1.2 V, depending on the layer, so only the mean of many is a prediction. A state's shares are as the DFT code divides it among the atoms, and another division would give other shares.", "zero_of_the_shifts": "The blank only adds HfO₂ to HfO₂, which should shift nothing, yet its vacuum step lies 0.21 ± 0.05 V from that of the stack with no layer, for an unknown cause. So the zero of these shifts is unsure by about that much, and those from the blank were mostly more negative than the measured ones.", "threshold_shift_of_all_cells_V": {"mean": -0.209, "standard_error": 0.069, "cells": 128, "mean_from_the_stack_with_no_layer": 0.004}, "r2SCAN": {"vacuum_step_hafnia_less_silica_eV": -2.116, "slab_gap_eV": 3.628, "highest_filled_state_shares": {"Si": 0.04, "O": 0.94, "Hf": 0.0, "Mg": 0.02, "W": 0.0}, "lowest_empty_state_shares": {"Si": 0.04, "O": 0.39, "Hf": 0.02, "Mg": 0.01, "W": 0.55}, "threshold_shift_V": 0.778, "largest_force_left_eV_per_angstrom": 0.086, "dopants": {"Mg": {"effective_coordination_number": 3.61, "oxygen_bond_angstrom": 2.005, "share_of_its_oxygens_on_Si": 0.29, "share_of_its_oxygens_on_Hf": 0.71}, "W": {"effective_coordination_number": 4.32, "oxygen_bond_angstrom": 1.812, "share_of_its_oxygens_on_Si": 0.33, "share_of_its_oxygens_on_Hf": 0.44}}, "Si_O_Si_bridges": 41, "oxygens_on_one_Si": 14, "O_O_bonds": 0}, "structure_from_the_learned_potentials": {"cell_angstrom": [10.5, 10.5, 28.0], "elements": "Si O O O O Si Si O O O Si O Si O O Si Si O Si Si O O O O O O O Si O O Si O O O O O O O Si O Si Si O O Si O Si O O O O Si O O O O Si O O O Si O O Si O O Si O O Si Si Si O O O O Hf O O Hf Hf O O O O O Hf O O O O O Hf O O O Hf O O O O O O Hf O O Hf Hf Hf O O O O O Hf O O Hf Hf Hf O O Hf O O Hf O O O O Hf Hf O O Hf O Hf O Hf Hf O Hf Hf O Mg O O O O Mg O O O O W W", "tags": "111110100100100011010101010011010011110010011010100100100001111001011011112111211211121112121122212211112122121221111112222221212122112222122222111111111111", "positions_angstrom": [[6.835, 5.866, 13.1], [6.849, 6.97, 11.835], [2.108, 8.313, 11.337], [5.84, 9.568, 12.558], [8.328, 5.761, 13.802], [1.683, 9.349, 5.977], [9.199, 6.918, 9.714], [3.358, 4.165, 8.573], [4.925, 0.256, 5.734], [9.548, 5.777, 10.822], [9.61, 0.079, 6.161], [5.833, 0.377, 8.201], [3.686, 1.794, 11.455], [0.012, 7.313, 8.853], [5.95, 8.423, 5.405], [5.747, 9.278, 8.471], [8.7, 2.192, 10.003], [3.134, 3.137, 12.151], [7.364, 8.308, 6.249], [6.637, 2.778, 12.061], [2.105, 6.207, 7.82], [0.493, 4.195, 12.443], [8.967, 1.576, 5.983], [7.288, 4.031, 15.445], [4.511, 8.769, 7.526], [5.717, 8.806, 10.042], [7.072, 8.589, 7.832], [4.584, 9.181, 5.932], [8.918, 0.638, 10.434], [2.822, 0.425, 11.881], [1.116, 0.447, 8.282], [6.355, 4.263, 12.704], [8.209, 4.13, 6.673], [3.106, 8.949, 5.254], [10.102, 4.522, 15.409], [2.589, 5.974, 12.738], [7.445, 2.939, 10.704], [5.285, 1.881, 11.802], [8.014, 2.541, 6.905], [8.266, 6.064, 8.574], [0.092, 9.112, 18.14], [0.682, 6.831, 7.448], [0.907, 7.991, 6.37], [0.231, 9.912, 11.894], [5.799, 8.219, 11.576], [1.533, 2.036, 8.267], [9.211, 9.787, 11.318], [8.243, 2.182, 8.477], [1.395, 4.948, 10.026], [2.145, 10.183, 7.289], [6.48, 2.259, 6.497], [1.702, 9.872, 11.229], [10.131, 0.107, 7.719], [10.202, 5.732, 6.792], [7.553, 1.832, 13.042], [7.892, 6.78, 6.08], [8.597, 5.654, 7.024], [3.987, 2.076, 7.307], [8.492, 9.428, 5.842], [9.982, 3.143, 10.263], [0.101, 4.516, 10.912], [3.508, 6.401, 10.16], [8.884, 8.381, 10.468], [5.31, 1.259, 6.938], [0.48, 10.253, 5.283], [3.573, 1.874, 9.86], [3.064, 2.584, 8.505], [1.424, 10.326, 9.715], [4.417, 7.681, 12.141], [2.675, 5.5, 9.14], [3.066, 7.033, 11.622], [8.577, 5.067, 15.256], [2.041, 2.139, 14.359], [5.822, 6.374, 14.168], [1.802, 9.283, 20.932], [5.577, 1.217, 14.406], [7.315, 9.763, 17.22], [8.301, 9.891, 12.642], [8.801, 9.283, 20.931], [3.549, 9.416, 17.266], [1.844, 6.865, 18.689], [3.553, 8.957, 22.745], [3.528, 8.041, 18.9], [10.453, 5.482, 18.938], [0.14, 0.048, 18.916], [1.798, 1.31, 20.731], [0.205, 4.219, 17.341], [0.021, 7.902, 19.237], [3.535, 5.459, 19.059], [5.302, 4.031, 20.931], [6.89, 2.734, 18.926], [8.802, 4.035, 20.934], [5.211, 6.906, 18.554], [5.326, 10.496, 17.184], [3.551, 1.264, 22.685], [0.051, 6.516, 22.696], [3.553, 10.396, 21.214], [1.486, 8.628, 17.418], [7.052, 6.515, 22.69], [1.803, 4.035, 20.93], [6.948, 8.011, 18.386], [7.072, 0.204, 19.094], [3.504, 0.185, 19.033], [5.274, 1.49, 18.601], [0.054, 3.705, 22.744], [4.615, 7.84, 16.7], [5.301, 7.81, 22.321], [0.051, 10.398, 21.216], [6.909, 4.182, 17.481], [7.05, 3.705, 22.746], [9.195, 8.704, 17.395], [0.051, 8.958, 22.744], [8.799, 1.311, 20.734], [3.593, 2.742, 18.841], [3.516, 4.192, 17.318], [5.255, 5.456, 17.13], [0.148, 2.646, 18.883], [8.746, 1.806, 18.677], [8.7, 6.879, 18.567], [8.801, 7.811, 22.322], [8.803, 6.562, 20.737], [3.553, 6.515, 22.693], [5.301, 2.559, 22.32], [5.299, 1.31, 20.735], [0.051, 1.265, 22.687], [1.876, 1.666, 18.652], [7.05, 8.956, 22.745], [1.885, 5.632, 17.112], [5.299, 6.558, 20.737], [8.81, 3.509, 17.564], [8.802, 2.56, 22.32], [1.801, 7.812, 22.325], [7.252, 9.729, 15.138], [7.084, 5.537, 19.065], [0.052, 5.15, 21.222], [5.303, 9.281, 20.929], [3.553, 5.148, 21.22], [7.052, 1.264, 22.692], [2.176, 4.134, 13.481], [7.052, 5.147, 21.219], [1.8, 6.562, 20.74], [1.802, 2.56, 22.317], [7.053, 10.398, 21.218], [3.552, 3.706, 22.745], [4.51, 6.35, 15.408], [8.399, 5.941, 16.722], [3.66, 4.42, 15.144], [1.824, 3.079, 17.066], [2.079, 0.589, 16.914], [5.476, 3.193, 14.922], [5.262, 2.905, 16.947], [0.358, 10.325, 14.772], [3.168, 9.719, 15.061], [8.521, 0.79, 17.041], [1.893, 0.496, 15.081], [6.822, 0.143, 13.665]]}, "structure_after_r2SCAN": {"cell_angstrom": [10.5, 10.5, 28.0], "elements": "Si O O O O Si Si O O O Si O Si O O Si Si O Si Si O O O O O O O Si O O Si O O O O O O O Si O Si Si O O Si O Si O O O O Si O O O O Si O O O Si O O Si O O Si O O Si Si Si O O O O Hf O O Hf Hf O O O O O Hf O O O O O Hf O O O Hf O O O O O O Hf O O Hf Hf Hf O O O O O Hf O O Hf Hf Hf O O Hf O O Hf O O O O Hf Hf O O Hf O Hf O Hf Hf O Hf Hf O Mg O O O O Mg O O O O W W", "tags": "111110100100100011010101010011010011110010011010100100100001111001011011112111211211121112121122212211112122121221111112222221212122112222122222111111111111", "positions_angstrom": [[6.473, 5.809, 13.012], [6.578, 6.936, 11.786], [1.899, 8.214, 11.249], [5.727, 9.584, 12.479], [7.92, 5.761, 13.786], [1.683, 9.349, 5.977], [9.186, 6.941, 9.702], [3.358, 4.165, 8.573], [4.925, 0.256, 5.734], [9.52, 5.796, 10.805], [9.61, 0.079, 6.161], [5.833, 0.377, 8.201], [3.676, 1.676, 11.434], [0.012, 7.313, 8.853], [5.95, 8.423, 5.405], [5.747, 9.278, 8.471], [8.7, 2.189, 9.994], [3.149, 2.979, 12.229], [7.364, 8.308, 6.249], [6.567, 2.741, 12.028], [2.105, 6.207, 7.82], [0.353, 4.162, 12.393], [8.967, 1.576, 5.983], [6.767, 4.009, 15.391], [4.511, 8.769, 7.526], [5.63, 8.806, 10.018], [7.072, 8.589, 7.832], [4.584, 9.181, 5.932], [8.923, 0.647, 10.448], [2.82, 0.301, 11.821], [1.116, 0.447, 8.282], [6.119, 4.223, 12.544], [8.209, 4.13, 6.673], [3.106, 8.949, 5.254], [9.548, 4.435, 15.394], [2.494, 5.917, 12.693], [7.465, 2.921, 10.734], [5.291, 1.747, 11.71], [8.014, 2.541, 6.905], [8.266, 6.064, 8.574], [-0.488, 9.092, 18.045], [0.682, 6.831, 7.448], [0.907, 7.991, 6.37], [0.191, 9.933, 11.951], [5.605, 8.23, 11.541], [1.533, 2.036, 8.267], [9.164, 9.8, 11.347], [8.243, 2.182, 8.477], [1.386, 4.957, 10.031], [2.145, 10.183, 7.289], [6.48, 2.259, 6.497], [1.63, 9.809, 11.209], [10.131, 0.107, 7.719], [10.202, 5.732, 6.792], [7.429, 1.869, 13.113], [7.892, 6.78, 6.08], [8.597, 5.654, 7.024], [3.987, 2.076, 7.307], [8.492, 9.428, 5.842], [9.98, 3.155, 10.179], [0.048, 4.526, 10.854], [3.508, 6.379, 10.18], [8.865, 8.39, 10.488], [5.31, 1.259, 6.938], [0.48, 10.253, 5.283], [3.537, 1.858, 9.858], [3.064, 2.584, 8.505], [1.345, 10.306, 9.717], [4.188, 7.826, 12.134], [2.675, 5.5, 9.14], [2.934, 7.009, 11.597], [8.062, 5.036, 15.224], [1.614, 2.066, 14.225], [5.369, 6.222, 14.031], [1.212, 9.274, 20.83], [5.352, 1.176, 14.321], [6.737, 9.74, 17.113], [8.194, 9.925, 12.633], [8.21, 9.274, 20.828], [2.981, 9.375, 17.133], [1.262, 6.852, 18.584], [2.962, 8.948, 22.642], [2.959, 8.027, 18.768], [9.889, 5.477, 18.856], [-0.436, 0.031, 18.807], [1.208, 1.302, 20.628], [-0.341, 4.18, 17.284], [-0.555, 7.898, 19.157], [2.962, 5.451, 18.965], [4.711, 4.023, 20.828], [6.303, 2.719, 18.865], [8.212, 4.026, 20.832], [4.642, 6.89, 18.448], [4.751, 10.462, 17.068], [2.961, 1.255, 22.582], [-0.54, 6.508, 22.593], [2.963, 10.387, 21.112], [0.904, 8.613, 17.327], [6.461, 6.506, 22.588], [1.212, 4.026, 20.827], [6.364, 8.0, 18.293], [6.484, 0.186, 18.998], [2.928, 0.161, 18.93], [4.706, 1.458, 18.498], [-0.536, 3.696, 22.642], [4.061, 7.81, 16.562], [4.711, 7.802, 22.218], [-0.54, 10.389, 21.113], [6.346, 4.158, 17.421], [6.46, 3.696, 22.644], [8.608, 8.69, 17.322], [-0.54, 8.95, 22.641], [8.209, 1.302, 20.632], [3.038, 2.727, 18.761], [2.964, 4.165, 17.244], [4.702, 5.434, 17.046], [-0.406, 2.613, 18.786], [8.165, 1.796, 18.591], [8.124, 6.877, 18.481], [8.21, 7.802, 22.219], [8.212, 6.554, 20.634], [2.962, 6.506, 22.59], [4.71, 2.551, 22.218], [4.709, 1.301, 20.632], [-0.539, 1.256, 22.585], [1.328, 1.639, 18.544], [6.459, 8.948, 22.643], [1.323, 5.598, 17.03], [4.709, 6.549, 20.635], [8.241, 3.514, 17.542], [8.211, 2.551, 22.218], [1.21, 7.803, 22.222], [6.93, 9.637, 15.054], [6.502, 5.536, 18.978], [-0.538, 5.141, 21.119], [4.712, 9.273, 20.826], [2.962, 5.14, 21.117], [6.462, 1.255, 22.589], [2.033, 4.044, 13.373], [6.462, 5.138, 21.116], [1.21, 6.554, 20.637], [1.211, 2.551, 22.214], [6.462, 10.389, 21.115], [2.961, 3.697, 22.642], [4.042, 6.325, 15.261], [7.853, 5.933, 16.658], [3.22, 4.365, 15.097], [1.284, 3.043, 16.97], [1.594, 0.587, 16.793], [5.035, 3.095, 14.86], [4.714, 2.862, 16.862], [-0.32, 10.456, 14.812], [2.488, 9.606, 14.924], [7.905, 0.801, 16.954], [1.301, 0.462, 14.978], [6.662, 0.151, 13.606]]}, "run_times": ["melt and quench of 2 cells with the learned potential PET-MAD, 64 runs (156 atoms): 2,168 to 6,032 s each on 4 vCPUs (AMD EPYC, Intel Xeon).", "r²SCAN relaxation, 128 runs (156 atoms): 76 to 901 s each on 16 vCPUs (AMD EPYC, Intel Xeon).", "HSE06 single point, 4 runs (156 atoms): 387 to 695 s each on 16 vCPUs (AMD EPYC)."]}